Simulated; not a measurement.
{"step": "Ru(dmbd)(CO)3* → Ru(CH3C(CH)C(CH2)CH3)(CO)3* + H*", "abbreviations": {"dmbd": "2,3-dimethylbutadiene, C6H10"}, "face": "RuAl(110)", "about": "Part of a network of reactions for the thermal atomic layer deposition of RuAl on itself. The slab was cut from the crystal at rev-vdW-DF2's lattice (a = 2.993 Å), and is 6.3 Å thick, with its lowest 50% of atoms held and Al and Ru outermost. In rev-vdW-DF2 its surface energy is 42% above that of the lowest face that was tried, (100), at chemical potentials midway between those of the film's equilibria with its two neighbouring solids. In rev-vdW-DF2's tests of this slab with Cl, CO and an adatom, a finer k-mesh than the energies' moved an energy of adsorption by up to 0.007 eV (0.4%), a wider cell (where the site was the same) by 0.01 eV (0.6%), and more held layers by 0.05 eV (2.7%), where the percentages are of those energies' mean size. The clean slab has no moment in rev-vdW-DF2, but r²SCAN+rVV10 has a magnetic state that is 1 meV an atom lower, which isn't used.", "method": "Plane-wave PAW DFT in our DFT code. rev-vdW-DF2 made the structures and vibrations, from starts that learned potentials proposed, and r²SCAN+rVV10, optB88-vdW and RPBE are single points on those structures. optB88-vdW is close kin to rev-vdW-DF2, so their agreement shows little, and RPBE has no dispersion, so it binds large fragments too weakly. A star marks what is adsorbed. Each fragment is alone in its cell on a clean face, where a film that grows is crowded and rough. Energies are electronic, with no zero-point energy unless they say so. The slab is Al56Ru56, with its lowest 56 atoms held, in a cell of 1.77 nm² by 25 Å, with a dipole correction. Its k-mesh is 2×2 shifted for structures and 3×3 shifted for energies, which are extrapolated from a Gaussian smearing of 0.2 eV. Each energy had a search for lower electronic states. rev-vdW-DF2's also tested for a magnet, and the other methods have spin only where it found one. Wavenumbers are with the slab held still, so by the reduced mass the stretch of a bond to one of its atoms is too low, by up to about half where that atom is much the lighter. Reactants and products are each at their lowest found, and apart, from runs that aren't among those timed here. For a metal complex that any cycle doses, a whole silane, H2, O2, O3 and N2O, that is only among the forms in which it lands from the gas. Free molecules and solids were relaxed in rev-vdW-DF2 too, in cells and meshes of their own, and each method has one cutoff for them and the slab. Atoms count as bonded within 1.22 times the sum of their covalent radii plus 0.1 Å, and hollows of different stacking aren't told apart.", "search": "The learned potential PET-MAD began 18 scans and 40 guesses with the bonds half made, and refined the lowest, which it also tried at 24 other places. Another learned potential climbed from 32 copies of the lowest tops. DFT tried 2 of the lowest paths, and a lower one may exist. Moves between sites and conformers are taken to be faster than the step. One calculator jumped between all these structures, which is the likely cause of any warning on its trajectory's energy.", "known_errors": ["Against 15 barriers of small molecules on Ru, Rh, Ir and NiAl, derived from measurements (three are those of functionals that match molecular beams, one of them RPBE), the mean absolute error was 0.41 eV (46% of the mean size) in rev-vdW-DF2, 0.50 (55%) in r²SCAN+rVV10, 0.35 (39%) in optB88-vdW and 0.16 (18%) in RPBE. On average rev-vdW-DF2 put the 7 from the gas 0.56 eV (77%) too low, the 5 splittings on the surface 0.29 eV (31%) too low and the 3 recombinations 0.28 eV (22%) too high. In rev-vdW-DF2, 29 differences between them of over 0.2 eV (0.87 on average) were 58% off, and 86% had the right sign. So rev-vdW-DF2 missed our pass mark (0.2 eV and 25%, with differences under 50% off and 85% right in sign). RPBE met it. Trends between faces are barely tested. No measured case had a halogen, a precursor or a large ligand, or was on Mo or a silicide.", "In all 26 whole reactions that were checked against tabulated enthalpies (of metal halides, carbonyls and RuO₄), all four methods put the way from the gaseous precursor to the film too far uphill, by a mean 1.6 to 1.9 eV a molecule (47% to 57% of the mean size). Their spread doesn't show this error, and how it's shared among the steps is unknown.", "A random 162 steps were searched again on PET-MAD alone, about three times as hard and from another seed. In rev-vdW-DF2 its top was over 0.1 eV lower (about 14% of a typical barrier) in 24, and that much higher in 11. Only 10 of the lower ones were converged saddles that lead to the products, and those were at most 0.5 eV lower.", "As a test of the program alone, VASP made r²SCAN+rVV10 single points on the same structures for 1099 steps of smaller fragments without spin. Its barriers differed from our DFT code's by a mean 0.004 eV (0.6% of their mean size), and by at most 0.03."], "outcome": "The top is a saddle that was converged on DFT's forces, with a negative curvature along its mode. DFT relaxations from its two sides gave the structures before and after it. Those could stop at 0.05 eV/Å, so either may be a shelf and no true minimum.", "top_above_the_reactants_eV": {"rev-vdW-DF2": 0.25, "r²SCAN+rVV10": 0.26, "optB88-vdW": 0.31, "RPBE": 0.31, "range": "0.06 eV, 21% of their mean size (0.06 eV without RPBE)"}, "top_above_the_free_molecule_eV": {"rev-vdW-DF2": -2.79, "r²SCAN+rVV10": -3.32, "optB88-vdW": -2.52, "RPBE": -0.11, "range": "3.21 eV, 147% of their mean size (0.80 eV without RPBE)", "signs": "agree"}, "reaction_energy_eV": {"rev-vdW-DF2": -1.05, "r²SCAN+rVV10": -1.13, "optB88-vdW": -0.98, "RPBE": -1.02, "range": "0.15 eV, 14% of their mean size (0.15 eV without RPBE)", "signs": "agree"}, "rates": {"about": "By transition-state theory, at kT/h over the highest in free energy of the top and the two sides, with no tunnelling, diffusion or count of equivalent paths. Where two fragments meet, a constant is per site, and is to be multiplied by both coverages. The adsorbate's atoms vibrate harmonically on a rigid slab, with imaginary modes and those under 50 cm⁻¹ raised to that, which understates the entropy of what is loosely bound.", "°C": [200, 300, 400], "forward": {"rev-vdW-DF2_zero_point_change_to_the_top_eV": -0.13, "rev-vdW-DF2_prefactor_over_the_top_at_300_°C_per_s": "1.1e+13", "log10_rate_constant_per_s": {"rev-vdW-DF2": [11.6, 11.9, 12.1], "r²SCAN+rVV10": [11.5, 11.9, 12.1], "optB88-vdW": [11.0, 11.5, 11.8], "RPBE": [11.0, 11.4, 11.7], "range": [0.6, 0.5, 0.4], "range_without_RPBE": [0.6, 0.4, 0.3]}}, "backward": {"rev-vdW-DF2_zero_point_change_to_the_top_eV": 0.0, "rev-vdW-DF2_prefactor_over_the_top_at_300_°C_per_s": "7.9e+12", "log10_rate_constant_per_s": {"rev-vdW-DF2": [-1.0, 1.5, 3.2], "r²SCAN+rVV10": [-1.9, 0.7, 2.6], "optB88-vdW": [-0.8, 1.6, 3.4], "RPBE": [-1.2, 1.3, 3.1], "range": [1.1, 0.9, 0.8], "range_without_RPBE": [1.1, 0.9, 0.8]}}, "from_the_gas": {"about": "Of an ideal gas that is trapped at every collision, and then either leaves or takes this step, on 15 sites a nm².", "collisions_per_site_and_s_at_10_Pa": [4900.0, 4500.0, 4100.0], "log10_chance_per_collision": {"rev-vdW-DF2": [0.0, 0.0, 0.0], "r²SCAN+rVV10": [0.0, 0.0, 0.0], "optB88-vdW": [0.0, 0.0, 0.0], "RPBE": [-4.7, -5.1, -5.3], "range": [4.7, 5.1, 5.3], "range_without_RPBE": [0.0, 0.0, 0.0]}}}, "in_rev-vdW-DF2": {"apart": {"Ru(dmbd)(CO)3*": "Ru to 2 Al and 2 Ru; C to 1 Al and 2 Ru (×2); H to 1 Ru; C to 2 Ru; O to 1 Ru (×2)", "Ru(CH3C(CH)C(CH2)CH3)(CO)3*": "Ru to 2 Al and 2 Ru; C to 1 Ru (×4); C to 1 Al and 2 Ru (×2); O to 1 Ru (×2)", "H*": "H to 2 Ru"}, "along_the_path": {"before": {"eV_against_the_top_on_the_structures_mesh": -0.25, "parting_C2–H3_Å": 1.17, "bonded": "Ru to 2 Al and 2 Ru; C to 1 Al and 2 Ru (×2); H to 1 Ru; C to 2 Ru; O to 1 Ru (×2)"}, "top": {"eV_against_the_top_on_the_structures_mesh": 0.0, "parting_C2–H3_Å": 1.56, "bonded": "Ru to 2 Al and 2 Ru; C to 1 Al and 2 Ru (×2); H to 1 Ru; C to 2 Ru; O to 1 Ru (×2)"}, "after": {"eV_against_the_top_on_the_structures_mesh": -0.63, "parting_C2–H3_Å": 2.98, "bonded": "Ru to 2 Al and 2 Ru; C to 1 Al and 2 Ru (×2); H to 1 Al and 2 Ru; C to 2 Ru; O to 1 Ru (×2)"}}, "at_the_top": {"bonds_to_the_slab_Å": {"Ru1–Al(s)": [2.61, 2.66], "Ru1–Ru(s)": [2.71, 3.04], "C2–Ru(s)": [2.16, 2.22], "C2–Al(s)": [2.34], "H3–Ru(s)": [1.67], "C18–Ru(s)": [2.02, 2.28], "O19–Ru(s)": [2.27], "C20–Ru(s)": [2.13, 2.14], "C20–Al(s)": [2.27], "O21–Ru(s)": [2.23]}, "own_bonds_Å": {"Ru1–C5": 2.49, "C2–C5": 1.48, "C5–C6": 1.53, "Ru1–C10": 2.25, "C5–C10": 1.45, "Ru1–C11": 2.22, "C10–C11": 1.43, "C10–C14": 1.51, "Ru1–C18": 2.11, "C18–O19": 1.23, "Ru1–C20": 2.11, "C20–O21": 1.25, "Ru1–C22": 1.92, "C22–O23": 1.16}, "bader_charge_e": -2.11, "bader_charges_e": {"Ru1": 0.17, "C2": -0.43, "C5": -0.07, "C6": 0.03, "C10": -0.07, "C11": -0.12, "C14": 0.02, "C18": 0.44, "O19": -1.08, "C20": 0.2, "O21": -1.06, "C22": 0.88, "O23": -1.13}, "work_function_eV": {"clean": 4.91, "with_it": 4.61}, "d_band_centre_of_the_bonded_atoms_when_clean_eV": -0.83, "largest_move_of_a_slab_atom_Å": 0.25, "wavenumbers_cm-1": "822i 57 70 90 108 121 130 143 147 149 157 179 215 235 238 246 264 296 319 324 331 352 365 385 389 396 439 444 465 492 513 525 532 571 617 725 761 891 909 958 967 981 1000 1002 1072 1179 1263 1299 1346 1353 1365 1409 1426 1431 1435 1440 1464 1516 1813 1945 2736 2921 2923 2976 3000 3047 3050 3068 3129", "structure_Å": "Ru1 0.00 0.00 2.05; C2 -3.06 1.42 1.65; H3 -4.27 0.43 1.68; H4 -3.70 2.26 2.01; C5 -2.08 1.19 2.73; C6 -1.85 2.45 3.56; H7 -1.64 3.33 2.94; H8 -1.04 2.35 4.29; H9 -2.78 2.65 4.13; C10 -1.82 -0.08 3.37; C11 -0.64 -0.25 4.16; H12 -0.47 -1.24 4.59; H13 -0.19 0.57 4.72; C14 -2.85 -1.18 3.38; H15 -2.43 -2.12 3.75; H16 -3.66 -0.87 4.06; H17 -3.31 -1.36 2.40; C18 2.01 -0.54 1.67; O19 3.07 -0.32 2.25; C20 -0.49 -1.99 1.54; O21 -0.84 -2.98 2.22; C22 0.83 1.62 2.65; O23 1.37 2.53 3.13; Al(s) -1.44 -0.71 -0.07; Al(s) 1.02 1.10 -0.08; Ru(s) -1.49 1.84 0.14; Ru(s) 1.13 -1.63 0.20; Al(s) -3.85 2.78 -0.08; Ru(s) -3.84 0.13 0.10; Ru(s) 3.49 0.10 0.07; Ru(s) -1.32 -3.30 0.06"}}, "notes": ["Whatever has over nine atoms other than H is in a wider cell than the rest. Each energy is taken against its own cell's clean slab."], "run_times": ["a search for a fragment's poses with the learned potential PET-MAD (135 atoms): 2,926 s on 16 vCPUs (Intel Xeon).", "a search for a step's saddles with the learned potential PET-MAD (135 atoms): 3,449 s on 16 vCPUs (Intel Xeon).", "rev-vdW-DF2 search for a saddle and its ends in our DFT code, with the learned potential PET-MAD choosing the steps, 2 runs (135 atoms): 801 to 2,716 s each on 16 vCPUs (AMD EPYC, Intel Xeon).", "rev-vdW-DF2 relaxation of a slab in our DFT code (112 atoms): 59 s on 16 vCPUs (Intel Xeon).", "rev-vdW-DF2 single point on a slab in our DFT code, with a search for lower electronic states, 3 runs (112 to 135 atoms): 43 to 1,091 s each on 16 vCPUs (AMD EPYC, Intel Xeon).", "r²SCAN+rVV10 single point on a slab in our DFT code, with a search for lower electronic states, 2 runs (112 to 135 atoms): 177 to 331 s each on 16 vCPUs (AMD EPYC).", "optB88-vdW single point on a slab in our DFT code, with a search for lower electronic states, 2 runs (112 to 135 atoms): 119 to 302 s each on 16 vCPUs (AMD EPYC, Intel Xeon).", "RPBE single point on a slab in our DFT code, with a search for lower electronic states, 2 runs (112 to 135 atoms): 69 to 259 s each on 16 vCPUs (AMD EPYC, Intel Xeon).", "searches for saddles and their ends with a learned potential, and not DFT (135 atoms): 19 s on one shared H100.", "rev-vdW-DF2 force constants of an adsorbate by finite differences in our DFT code, 4 runs (135 atoms): 824 to 3,594 s each on 16 vCPUs (AMD EPYC, Intel Xeon)."]}